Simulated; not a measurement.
{"formula": "Ba4RhI4", "space_group": "C2/m", "property": "optical response and colour of a metal", "method": {"name": "r²SCAN+rVV10", "program": "dft", "known_error": "In our tests on 21 metals, its reflectance near 633 nm missed the measured one by 4 percentage points in the median, but by 19 to 28 in copper, TiN and AuAl₂, and in an earlier test by 38 in VN."}, "notes": ["The spectrum is that of independent particles, without local fields or spin–orbit coupling. The free electrons' damping isn't calculated, but taken as 0.1 eV. The transitions between bands are smeared by 0.1 eV, and their lifetimes, which would smooth peaks and dips, are left out.", "A reflectance is a flat surface's at normal incidence, and the colour is that of its mirror reflection in daylight. They and ε are means over polarisations. The film is free-standing and has that mean ε, and the sunlight is AM1.5G. The sphere is far smaller than the wavelength, and a value for a range is a mean over photon energy. The dip is the lowest clear local minimum from 390 to 750 nm, and its place is only rough.", "The lowest plasmon is taken as the first energy at which ε₁ rises through zero with an ε₂ under 2, or under 5 if that zero is sharp. The strongest peak of energy loss can lie far higher."], "caution": "Some of these results are doubtful; see the notes after them.", "values": {"unscreened_plasma_energy_of_free_electrons_eV": 1.41, "least_unscreened_plasma_energy_over_polarisations_eV": 0.22, "polarisation_of_plasmon_and_onset": "in the direction in which the crystal conducts best", "lowest_plasmon_eV": 1.01, "interband_onset_eV": 1.37, "width_of_clear_window_above_plasmon_eV": 0.36, "reflectance_percent": {"450 nm": 19, "550 nm": 23, "633 nm": 23, "650 nm": 22}, "permittivity_at_633_nm": {"ε1": 7.1, "ε2": 3.4}, "dip_in_reflectance": {"wavelength_nm": 390, "reflectance_percent": 13}, "interband_ε2": {"0.5 eV": 9.0, "0.75 eV": 3.3, "1 eV": 1.2, "1.25 eV": 1.0, "1.5 eV": 0.99, "2 eV": 3.8, "3 eV": 3.9, "5 eV": 3.0}, "colour_CIELAB": {"L*": 54, "a*": 2, "b*": 6, "C*": 6}, "sunlight_absorbed_by_an_opaque_piece_percent": 78, "daylight_through_a_10_nm_film_percent": 64, "width_of_hyperbolic_range_eV": 0.44, "absorption_of_a_small_sphere_in_water_um2_per_um3": {"400 to 700 nm": 12, "700 to 1350 nm": 3.2}, "mean_interband_ε2_from_800_to_2500_nm": 2.5}, "structure": {"cell": {"a": 16.829, "b": 4.684, "c": 11.629, "beta": 120.82}, "sites": [["Ba", "4i", 0.1702, 0, 0.2629], ["Ba", "4i", 0.4201, 0, 0.1006], ["Rh", "2a", 0, 0, 0], ["I", "4i", 0.2015, 0, 0.8017], ["I", "4i", 0.3909, 0, 0.5733]], "relaxed_in": "r²SCAN+rVV10", "starting_structure": "a calculated one from the Alexandria database"}, "ground_state": {"method": "r²SCAN+rVV10", "program": "dft", "energy_above_hull_meV_per_atom": 15, "magnetic_order": "none"}, "notes_on_the_results": {"notes": ["The free electrons' plasma energy is 1.41 eV (2.4 along b, 0.3 perpendicular to the bc plane and 0.2 along c). The plasmon is given for light polarised in the direction in which the crystal conducts best. With the transitions between bands, the lowest plasmon lies at 1.01 eV, where that polarisation's ε₁ rises through zero and ε₂, with the free electrons' part, is 0.66.", "Up to 8 eV, the mean ε₂ of the transitions between bands has 5 peaks, of which the lowest in energy and the most prominent are 8.9 at 0.5 eV, 4.2 at 2.3 eV, 4.1 at 4.4 eV and 5.4 at 6.7 eV. For light polarised in the direction in which the crystal conducts best, the ε₂ of the transitions between bands first reaches 1 at 1.37 eV. It stays under 1 from the plasmon up to 1.37 eV, which is a clear window of 0.36 eV.", "At 633 nm, by axis, ε is 3.9 + 1.8i along b, 8.1 + 6.1i at 24° from a and 9.3 + 2.4i at 55° from c. Depending on the polarisation, the reflectance runs from 13 to 30%, a contrast of 17 points.", "Between 0.5 and 5 eV, a small sphere of it in water absorbs with its most prominent peak at 0.82 eV, where its cross-section for each volume is 26 μm² per μm³ and ε is −3.2 + 1.3i for the polarisation that absorbs most. The sphere's plasmon needs ε₁ near −3.5 and a small ε₂.", "From 0.51 eV to 0.95 eV the crystal is hyperbolic: ε₁ is negative for one polarisation and positive for another, and in both larger in size than ε₂. The loss matters least at 0.52 eV, where ε is −15 + 4.7i along b and 8.9 + 2.6i at 53° from c. Its lower end is set by the positive ε₁, and just beyond it ε is 9.3 + 10i at 41° from a. Its upper end is set by the negative ε₁, and just beyond it ε is −0.77 + 0.80i along b.", "Its free electrons move almost only along one direction. Such a metal often opens a gap by a Peierls distortion, which needs a larger cell or less symmetry than the relaxation allows."]}, "run_times": {"this_property": ["r²SCAN+rVV10 single point with independent-particle optics (9 atoms, 180 k-points, 190 bands, k·p interpolation between the k-points): 2.3 min on 16 vCPUs (Intel Xeon)."]}}